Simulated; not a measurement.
{"formula": "C13H16N2O3", "space_group": "P-1", "property": "spin–orbit splittings at the band edges", "method": {"name": "r²SCAN with spin–orbit coupling", "program": "dft", "known_error": "In our tests on 11 semiconductors with no atom heavier than tellurium, r²SCAN's split-off energies were typically 5% under the measured ones (in Carrier and Wei, arXiv:cond-mat/0403409), while its gaps are usually too narrow, and its spin splittings have had only one test against measurement (Sakano et al., arXiv:1205.3005)."}, "notes": ["The bands, and so the gap, were made self-consistent with spin–orbit coupling, with no atom moved.", "The crystal has an inversion, which with time reversal keeps every level twofold, so no band's spins are split.", "Coordinates of k are in the reciprocal axes of the conventional cell.", "The remaining notes are on the crystal's structure and ground state.", "In a crystal of molecules, the gap in r²SCAN+rVV10 was typically 35 to 45% narrower than by G₀W₀ in our tests."], "values": {"r²SCAN_gap_without_the_coupling_eV": 3.27, "r²SCAN_gap_with_the_coupling_eV": 3.27, "valence_top_at": "zone-boundary point k = (0.5, −0.5, 0)", "conduction_bottom_at": "near k = (0.2, 0.18, −0.67)", "valence_spin_splitting_meV": 0, "valence_spin_splitting_coefficient_α_eV_Å": 0, "conduction_spin_splitting_meV": 0, "conduction_spin_splitting_coefficient_α_eV_Å": 0}, "structure": {"cell": {"a": 7.74, "b": 7.782, "c": 11.167, "alpha": 95.42, "beta": 107.03, "gamma": 113.66}, "sites": [["C", "2i", 0.0302, 0.1979, 0.4137], ["C", "2i", 0.0297, 0.0435, 0.3416], ["C", "2i", 0.1273, 0.6892, 0.2898], ["C", "2i", 0.1578, 0.0968, 0.7678], ["C", "2i", 0.1352, 0.5482, 0.2091], ["C", "2i", 0.178, 0.0186, 0.8893], ["C", "2i", 0.2094, 0.3408, 0.5156], ["C", "2i", 0.2186, 0.8812, 0.2841], ["C", "2i", 0.2346, 0.5972, 0.1219], ["C", "2i", 0.3211, 0.9333, 0.1998], ["C", "2i", 0.3283, 0.7916, 0.119], ["C", "2i", 0.3802, 0.1609, 0.4615], ["C", "2i", 0.3839, 0.311, 0.5378], ["H", "2i", 0.0415, 0.9805, 0.9128], ["H", "2i", 0.0466, 0.6487, 0.3552], ["H", "2i", 0.0624, 0.3984, 0.2133], ["H", "2i", 0.123, 0.6598, 0.5745], ["H", "2i", 0.1593, 0.2374, 0.7862], ["H", "2i", 0.1271, 0.3252, 0.0176], ["H", "2i", 0.2, 0.8895, 0.8743], ["H", "2i", 0.2872, 0.1171, 0.7399], ["H", "2i", 0.3068, 0.1251, 0.9722], ["H", "2i", 0.2789, 0.4974, 0.9641], ["H", "2i", 0.3416, 0.5679, 0.7503], ["H", "2i", 0.3954, 0.0837, 0.1967], ["H", "2i", 0.4052, 0.8303, 0.0516], ["H", "2i", 0.5136, 0.1407, 0.4714], ["H", "2i", 0.5244, 0.412, 0.614], ["H", "2i", 0.4816, 0.4198, 0.1302], ["O", "2i", 0.1448, 0.7889, 0.6147], ["O", "2i", 0.2068, 0.4836, 0.5801], ["O", "2i", 0.4027, 0.6093, 0.8449], ["N", "2i", 0.2076, 0.0291, 0.3655], ["N", "2i", 0.248, 0.4569, 0.043]], "relaxed_in": "r²SCAN+rVV10", "starting_structure": "a measured one from the Crystallography Open Database"}, "ground_state": {"method": "r²SCAN+rVV10", "program": "dft", "energy_above_hull_meV_per_atom": 154, "magnetic_order": "none"}, "notes_on_the_results": {"notes": ["Without the coupling, neither edge is a threefold level that lies clear of the other bands, so no split-off energy is given.", "The remaining notes are on the crystal's structure and ground state.", "Its volume ends 8% smaller than in the measured structure from which it began. The calculation leaves out thermal and zero-point expansion."]}, "run_times": {"this_property": ["r²SCAN single point, 2 runs (68 atoms): 6 s (18 k-points) and 30 s (80 k-points) on 16 vCPUs.", "r²SCAN single point with band energies, 2 runs (68 atoms, 18 k-points): 27 s (bands at 85 k-points) and 36 s (bands at 60 k-points) on 16 vCPUs.", "r²SCAN+SOC single point with band energies (68 atoms, 18 k-points, with a search for the band edges over many further k-points): 25 s on 16 vCPUs (AMD EPYC).", "Together these used 33 vCPU-minutes."]}}